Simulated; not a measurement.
{"formula": "Pd2ZrO6", "space_group": "P-31m", "property": "band gap", "method": {"name": "HSE06, without phonons or spin–orbit coupling, but for the values that name the coupling", "program": "dft", "known_error": "We have no test on such crystals, and in our tests on nine compounds of Pd, Pt or Ir without moments, none an oxide, fluoride or chloride, HSE06 missed the measured gap by 0.3 eV on average, either way."}, "notes": ["If this gap lies between the filled and the empty d levels of Pd, excitations within that shell can absorb light far below it."], "values": {"band_gap_eV": 2.81, "gap_type": "indirect, but nearly direct", "valence_top_at": "M", "conduction_bottom_at": "Γ", "least_direct_gap_eV": 2.83, "least_direct_gap_at": "M", "band_gap_with_spin_orbit_eV": 2.81}, "structure": {"cell": {"a": 5.092, "c": 4.53}, "sites": [["Pd", "2c", "1/3", "2/3", 0], ["Zr", "1b", 0, 0, 0.5], ["O", "6k", 0.3426, 0, 0.2369]], "relaxed_in": "r²SCAN", "starting_structure": "a calculated one from the Alexandria database"}, "ground_state": {"method": "r²SCAN", "program": "dft", "energy_above_hull_meV_per_atom": 53, "band_gap_eV": 1.53, "magnetic_order": "none"}, "notes_on_the_results": {"notes": ["Spin–orbit coupling doesn't change the gap in r²SCAN on this structure, and so is taken not to change HSE06's."]}, "run_times": {"this_property": ["HSE06 single point with band energies (9 atoms, 96 k-points, bands at 4 k-points): 13 s on 16 vCPUs (AMD EPYC).", "r²SCAN+SOC single point with band energies (9 atoms, 96 k-points, with a search for the band edges over many further k-points): 7 s on 16 vCPUs (AMD EPYC).", "Together these used 5.3 vCPU-minutes.", "Of these, the runs added for a study of the band edges with spin–orbit coupling (methods run: r²SCAN+SOC) used 1.9 vCPU-minutes.", "A calculation may also rest on runs that weren't added for it."]}}